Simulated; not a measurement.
{"step": "Ir(acac)3* → Ir(acac)2* + acac*", "covered_by": "Si*, 12 in the cell, or 7.4 a nm²", "abbreviations": {"acac": "acetylacetonate, C5H7O2"}, "face": "Ir(111)", "about": "Part of a network of reactions for the thermal atomic layer deposition of Ir on itself. The slab was cut from the crystal at rev-vdW-DF2's lattice (a = 3.859 Å), and is 11.1 Å thick, with its lowest 67% of atoms held. In rev-vdW-DF2's tests of this slab with Cl, CO and an adatom, a finer k-mesh than the energies' moved an energy of adsorption by up to 0.02 eV (1.0%), a wider cell (where the site was the same) by 0.05 eV (2.3%), and more held layers by 0.06 eV (2.9%), where the percentages are of those energies' mean size.", "method": "Plane-wave PAW DFT in our DFT code. rev-vdW-DF2 made the structures and vibrations, from starts that learned potentials proposed, and r²SCAN+rVV10, optB88-vdW and RPBE are single points on those structures. optB88-vdW is close kin to rev-vdW-DF2, so their agreement shows little. RPBE has no dispersion, so it binds large fragments too weakly, to the slab and to each other. A star marks what is adsorbed. Energies are electronic, with no zero-point energy unless they say so. PET-MAD ran with D3 dispersion. The slab is Ir150, with its lowest 100 atoms held, in a cell of 1.61 nm² by 35 Å, with a dipole correction. Its k-mesh is 2×2 shifted for structures and 3×3 shifted for energies, which are extrapolated from a Gaussian smearing of 0.2 eV. Each energy had a search for lower electronic states. rev-vdW-DF2's also tested for a magnet, and the other methods have spin only where it found one. In a bond or a structure the slab's atoms are marked (s) and the layer's (l), and z is from the slab's highest atom under the layer alone. Atoms count as bonded within 1.22 times the sum of their covalent radii plus 0.1 Å, and hollows of different stacking aren't told apart. Wavenumbers are with the slab held still, so by the reduced mass the stretch of a bond to one of its atoms is too low, by up to about half where that atom is much the lighter. The layer is held still too, so the stretch of a heavy atom's bond to one of its light atoms can be several times too low. The layer serves as the surface. Its atoms stay near their places in the lowest arrangement found in which all touch the slab, and none of the slab's moves by over about 1.8 Å. Each energy is taken against that layer alone. Whatever the equation names is added to the whole layer. Whether such a layer would form, or last at a process's temperature, isn't tested here. Each reactant and product is at its lowest found, in a cell of its own with the whole layer. But Ir(acac)3* was sought by landing the free molecule, so a lower form may lie behind a barrier. A path may pass through such a form, and the values still count from the given one.", "the_layer_alone_in_rev-vdW-DF2": {"copies_by_their_bonds": {"Si to 3 Ir": 12}, "contacts_of_bonding_length_between_copies": {"Si–Si": 10}}, "search": "The learned potential PET-MAD began 64 scans, and refined the lowest. DFT tried 1 of its lowest paths, and a lower one may exist. Moves between sites are taken to be faster than the step.", "known_errors": ["Against 15 barriers of small molecules on Ru, Rh, Ir and NiAl, derived from measurements (three are those of functionals that match molecular beams, one of them RPBE), the mean absolute error was 0.41 eV (46% of the mean size) in rev-vdW-DF2, 0.50 (55%) in r²SCAN+rVV10, 0.35 (39%) in optB88-vdW and 0.16 (18%) in RPBE. On average rev-vdW-DF2 put the 7 from the gas 0.56 eV (77%) too low, the 5 splittings on the surface 0.29 eV (31%) too low and the 3 recombinations 0.28 eV (22%) too high. In rev-vdW-DF2, 29 differences between them of over 0.2 eV (0.87 on average) were 58% off, and 86% had the right sign. So rev-vdW-DF2 missed our pass mark (0.2 eV and 25%, with differences under 50% off and 85% right in sign). RPBE met it. Trends between faces are barely tested. No measured case had a halogen, a precursor or a large ligand, or was on Mo or a silicide.", "In all 26 whole reactions that were checked against tabulated enthalpies (of metal halides, carbonyls and RuO₄), all four methods put the way from the gaseous precursor to the film too far uphill, by a mean 1.6 to 1.9 eV a molecule (47% to 57% of the mean size). Their spread doesn't show this error, and how it's shared among the steps is unknown.", "That check is of clean faces. Among spectators only two values were checked, water's binding among O on Ru and CO's barrier to burning among O on Rh (with 0.44 of a layer, against the measured 0.5), and the mean absolute error was 0.18 eV (20% of the mean size) in rev-vdW-DF2, 0.33 (37%) in r²SCAN+rVV10, 0.18 (21%) in optB88-vdW and 0.27 (30%) in RPBE. These are too few for a pass.", "A lower arrangement may exist. A fragment that is no step's reactant has seldom had such a start.", "Of 161 random states and tops on covered faces, a search twice as long from another seed found one lower by over 0.1 eV for 29 (18%), by 1.12 eV at most, and only a higher one for 25. It found one for 1 of the 2 that had none.", "In 14 random cases with no spin in the narrower cells, VASP's r²SCAN+rVV10 gave the saddles' heights over their two ends within 0.008 eV of this program's on average (1.0% of their mean size), and 0.04 eV at worst."], "outcome": "The top is a saddle that was converged on DFT's forces, with a negative curvature along its mode. DFT relaxations from its two sides gave the structures before and after it. Those could stop at 0.05 eV/Å, so either may be a shelf and no true minimum. It's the highest point of a path of several stages, not all of which DFT followed. The reactants are still whole on both sides of this saddle, so it only changes how they're bound. A further search went on from there towards the products, and its top lies 0.67 eV lower in rev-vdW-DF2, though that is no converged saddle.", "top_above_the_reactants_eV": {"covered": {"rev-vdW-DF2": 1.41, "r²SCAN+rVV10": 1.48, "optB88-vdW": 1.38, "RPBE": 1.26, "range": "0.22 eV, 16% of their mean size (0.10 eV without RPBE)"}, "clean": {"rev-vdW-DF2": 1.4, "r²SCAN+rVV10": 1.53, "optB88-vdW": 1.24, "RPBE": 1.28}}, "top_above_the_free_molecule_eV": {"covered": {"rev-vdW-DF2": -0.73, "r²SCAN+rVV10": -1.28, "optB88-vdW": -0.93, "RPBE": 1.13, "range": "2.41 eV, 237% of their mean size (0.55 eV without RPBE)", "signs": "differ, but only by RPBE's"}, "clean": {"rev-vdW-DF2": -0.82, "r²SCAN+rVV10": -1.52, "optB88-vdW": -0.98, "RPBE": 2.8}}, "rise_of_the_top_from_the_clean_face_eV": {"rev-vdW-DF2": 0.09, "r²SCAN+rVV10": 0.25, "optB88-vdW": 0.05, "RPBE": -1.67, "range": "1.92 eV, 373% of their mean size (0.20 eV without RPBE)", "signs": "differ, but only by RPBE's"}, "rates": {"about": "By transition-state theory, at kT/h over the highest in free energy of the top and the two sides, with no tunnelling, diffusion or count of equivalent paths. Where two fragments meet, a constant is per site, and is to be multiplied by both coverages. The adsorbate's atoms vibrate harmonically on a rigid slab, with imaginary modes and those under 50 cm⁻¹ raised to that, which understates the entropy of what is loosely bound. They leave out the layer's own vibrations and the entropy of its arrangements. The products apart have no energy here, so no rise to them is counted.", "°C": [200, 300, 400], "forward": {"rev-vdW-DF2_zero_point_change_to_the_top_eV": -0.04, "rev-vdW-DF2_prefactor_over_the_top_at_300_°C_per_s": "4.2e+13", "log10_rate_constant_per_s": {"rev-vdW-DF2": [-1.1, 1.6, 3.4], "r²SCAN+rVV10": [-1.8, 0.9, 2.9], "optB88-vdW": [-0.8, 1.8, 3.6], "RPBE": [0.6, 2.9, 4.6], "range": [2.4, 2.0, 1.7], "range_without_RPBE": [1.0, 0.9, 0.7]}}, "from_the_gas": {"about": "Of an ideal gas that is trapped at every collision, and then either leaves or takes this step, on 15 sites a nm².", "collisions_per_site_and_s_at_10_Pa": [3600.0, 3300.0, 3100.0], "log10_chance_per_collision": {"rev-vdW-DF2": [-0.1, -0.6, -1.4], "r²SCAN+rVV10": [0.0, 0.0, 0.0], "optB88-vdW": [0.0, 0.0, -0.2], "RPBE": [-19.0, -16.8, -15.3], "range": [19.0, 16.8, 15.3], "range_without_RPBE": [0.1, 0.6, 1.4]}}}, "in_rev-vdW-DF2": {"apart": {"Ir(acac)3*": "C to 1 Si; O to 1 Si"}, "along_the_path": {"before": {"eV_against_the_top_on_the_structures_mesh": -1.34, "parting_Ir1–O7_Å": 2.03, "bonded": "C to 1 Si; O to 1 Si"}, "top": {"eV_against_the_top_on_the_structures_mesh": 0.0, "parting_Ir1–O7_Å": 2.03, "bonded": "C to 1 Si; O to 1 Si"}, "after": {"eV_against_the_top_on_the_structures_mesh": -0.84, "parting_Ir1–O7_Å": 2.02, "bonded": "C to 1 Si; O to 1 Si"}}, "at_the_top": {"bonds_to_the_slab_Å": {"C22–Si(l)": [1.96], "O29–Si(l)": [1.63]}, "own_bonds_Å": {"C2–C6": 1.51, "Ir1–O7": 2.03, "C6–O7": 1.28, "C6–C8": 1.41, "C8–C10": 1.4, "C10–C11": 1.5, "Ir1–O15": 2.1, "C10–O15": 1.29, "C16–C20": 1.5, "C20–O21": 1.23, "C20–C22": 1.51, "Ir1–C24": 2.08, "C22–C24": 1.57, "C24–C25": 1.52, "C24–O29": 1.45, "C30–C34": 1.5, "Ir1–O35": 2.0, "C34–O35": 1.28, "C34–C36": 1.41, "C36–C38": 1.4, "C38–C39": 1.5, "Ir1–O43": 1.98, "C38–O43": 1.3}, "bader_charge_e": -1.25, "bader_charges_e": {"Ir1": 1.25, "C2": 0.02, "C6": 0.73, "O7": -1.08, "C8": -0.06, "C10": 0.75, "C11": 0.02, "O15": -1.07, "C16": -0.03, "C20": 0.94, "O21": -1.08, "C22": -0.63, "C24": 0.4, "C25": 0.01, "O29": -1.34, "C30": 0.02, "C34": 0.75, "O35": -1.04, "C36": -0.04, "C38": 0.68, "C39": 0.03, "O43": -1.01}, "work_function_eV": {"the_layer_alone": 5.2, "with_it": 4.22}, "wavenumbers_cm-1": "184i 14 16 31 36 47 54 62 66 68 78 81 89 92 98 109 114 125 139 151 169 178 179 193 211 233 246 251 258 267 271 275 312 323 340 358 417 433 438 441 471 481 531 535 568 592 603 636 641 648 653 671 682 698 773 777 799 842 895 922 926 938 940 943 950 1000 1002 1004 1010 1012 1012 1016 1016 1017 1052 1063 1086 1155 1181 1188 1255 1256 1263 1318 1343 1344 1347 1350 1351 1381 1387 1387 1405 1408 1415 1416 1417 1419 1422 1425 1427 1439 1445 1500 1512 1522 1528 1646 2908 2914 2917 2936 2944 2945 2955 2976 3001 3003 3005 3012 3012 3048 3051 3052 3052 3053 3058 3104 3108", "structure_Å": "Ir1 0.00 0.00 6.01; C2 -3.41 2.29 7.30; H3 -3.78 2.60 6.31; H4 -3.54 3.13 8.00; H5 -4.04 1.45 7.62; C6 -1.98 1.85 7.20; O7 -1.81 0.80 6.48; C8 -0.97 2.59 7.85; H9 -1.29 3.48 8.39; C10 0.40 2.29 7.90; C11 1.33 3.19 8.66; H12 0.81 3.99 9.19; H13 2.05 3.63 7.95; H14 1.91 2.59 9.38; O15 0.98 1.29 7.34; C16 -0.29 3.92 4.12; H17 0.43 4.53 4.68; H18 -0.26 4.23 3.06; H19 -1.31 4.11 4.47; C20 0.05 2.47 4.22; O21 1.08 2.08 4.77; C22 -0.93 1.48 3.64; H23 -1.94 1.78 3.99; C24 -0.72 -0.01 4.05; C25 -2.04 -0.75 3.89; H26 -2.46 -0.56 2.89; H27 -1.90 -1.83 3.98; H28 -2.78 -0.43 4.64; O29 0.28 -0.67 3.25; C30 3.60 -2.19 5.35; H31 4.10 -2.01 6.32; H32 4.04 -1.49 4.63; H33 3.80 -3.22 5.04; C34 2.13 -1.92 5.50; O35 1.84 -0.68 5.63; C36 1.21 -2.98 5.51; H37 1.60 -3.98 5.33; C38 -0.16 -2.89 5.80; C39 -1.02 -4.12 5.81; H40 -1.71 -4.09 6.66; H41 -0.42 -5.03 5.84; H42 -1.63 -4.14 4.89; O43 -0.82 -1.80 6.08; Si(l) -1.08 1.76 1.71; Si(l) 0.30 -0.83 1.62"}}, "notes": ["Ir(acac)3* is taken as it lands from the gas, with no full bond from its Ir to the slab. A form with one may be much lower, and may be the one in which it lands on another face.", "On the clean face, the reactants are still whole on both sides of the saddle, so it only changes how they're bound."], "run_times": ["a search for a fragment's layers with the learned potential PET-MAD (179 atoms): 1,794 s on 16 vCPUs (AMD EPYC).", "anneals by molecular dynamics, and relaxations with a learned potential, and not DFT (162 atoms): 103 s on one shared H100.", "relaxations with a learned potential, and not DFT (162 atoms): 1 s on one shared H100.", "rev-vdW-DF2 relaxation of a slab in our DFT code, 4 runs (162 atoms): 174 to 242 s each on 16 vCPUs (AMD EPYC, Intel Xeon).", "a run of our DFT code that needed more memory, 2 runs (162 atoms): 248 to 426 s each on 16 vCPUs (Intel Xeon).", "rev-vdW-DF2 single point on a slab in our DFT code, with a search for lower electronic states, 3 runs (162 to 205 atoms): 788 to 1,769 s each on 32 vCPUs (AMD EPYC, Intel Xeon).", "a search for a fragment's poses with the learned potential PET-MAD (205 atoms): 4,719 s on 16 vCPUs (AMD EPYC).", "a search for a step's saddles with the learned potential PET-MAD, 2 runs (205 atoms): 11,014 to 12,593 s each on 16 vCPUs (AMD EPYC).", "rev-vdW-DF2 search for a saddle and its ends in our DFT code, with the learned potential PET-MAD choosing the steps, 2 runs (205 atoms): 5,007 to 37,733 s each on 16 vCPUs (AMD EPYC, Intel Xeon).", "r²SCAN+rVV10 single point on a slab in our DFT code, with a search for lower electronic states (162 atoms): 722 s on 16 vCPUs (AMD EPYC).", "optB88-vdW single point on a slab in our DFT code, with a search for lower electronic states (162 atoms): 881 s on 16 vCPUs (Intel Xeon).", "RPBE single point on a slab in our DFT code, with a search for lower electronic states (162 atoms): 811 s on 16 vCPUs (Intel Xeon).", "rev-vdW-DF2 single point on a slab in our DFT code, with a search for lower electronic states (162 atoms): 119 s on 16 vCPUs (AMD EPYC).", "rev-vdW-DF2 relaxation of a held top in our DFT code, with the learned potential PET-MAD choosing the steps (205 atoms): 536 s on 16 vCPUs (Intel Xeon).", "r²SCAN+rVV10 single point on a slab in our DFT code, with a search for lower electronic states (205 atoms): 611 s on 32 vCPUs (Intel Xeon).", "optB88-vdW single point on a slab in our DFT code, with a search for lower electronic states (205 atoms): 226 s on 32 vCPUs (Intel Xeon).", "RPBE single point on a slab in our DFT code, with a search for lower electronic states (205 atoms): 174 s on 32 vCPUs (AMD EPYC).", "rev-vdW-DF2 force constants of an adsorbate by finite differences in our DFT code, 8 runs (205 atoms): 1,918 to 5,642 s each on 16 vCPUs (AMD EPYC, Intel Xeon)."]}